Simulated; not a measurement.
{"formula": "Y4MgAg2Zn", "space_group": "R-3m", "property": "relaxed structure and formation energy", "method": {"name": "r²SCAN", "program": "dft", "known_error": "On alloys and other crystals with few anions or none in our tests, it missed measured formation enthalpies by 0.05 eV per atom and volumes by 1.5% on average. Its competing phases and elements may have used any of our builds. Put on one zero, their energies agreed within 0.13 meV per atom in nine of ten, but about one magnetic run in fifty ended in another state."}, "notes": ["A learned potential took the relaxation's first steps, and DFT finished it. No distortion of lower symmetry was looked for, except any that an order of spins or orbitals brings, so the crystal may be unstable against one.", "The hull is built from a list of measured and predicted phases of these elements, in the same method. Most of those were relaxed by a learned potential and then loosely by DFT, which in a few left the potential's cell as it was.", "In our tests the cohesive energies of 22 transition metals missed by 0.4 eV per atom on average, and a compound carries its elements' errors in proportion.", "The states at the Fermi level are averaged over about 0.1 eV.", "A label such as Y1 counts that element's sites, in the structure's order.", "The formation energy is relative to hcp Y (ferromagnetic in r²SCAN, unlike the real metal; the moments lower that metal by about 40 meV per Y atom), hcp Mg, fcc Ag and hcp Zn.", "Our list of phases has no other structure of this formula, so none was compared."], "structure": {"cell": {"a": 5.173, "c": 25.323}, "sites": [["Y", "6c", 0, 0, 0.1307], ["Y", "6c", 0, 0, 0.3812], ["Mg", "3a", 0, 0, 0], ["Ag", "6c", 0, 0, 0.2574], ["Zn", "3b", 0, 0, 0.5]], "relaxed_in": "r²SCAN", "before_relaxation": {"source": "a calculated one from the Alexandria database", "space_group": "R-3m", "cell": {"a": 5.183, "c": 25.419}, "sites": [["Y", "6c", 0, 0, 0.13], ["Y", "6c", 0, 0, 0.3807], ["Mg", "3a", 0, 0, 0], ["Ag", "6c", 0, 0, 0.2566], ["Zn", "3b", 0, 0, 0.5]]}}, "values": {"formation_energy_eV_per_atom": -0.265, "energy_above_hull_meV_per_atom": 25, "cohesive_energy_eV_per_atom": 3.44, "band_gap_eV": 0.0, "states_at_fermi_level_per_eV_per_atom": 0.84, "unenhanced_sommerfeld_coefficient_mJ_per_K2_per_mol_of_atoms": 1.97, "density_g_per_cm3": 5.61, "volume_Å3_per_atom": 24.45, "magnetic_order": "none", "dimensions_of_bonding": 3, "is_polar": false, "nearest_neighbours_Å": {"Y–Zn": 3.01, "Y–Ag": 3.07, "Y–Mg": 3.22}, "neighbours": {"Y1": "3 Zn at 3.12 Å, 4 Ag (1 at 3.21 and 3 at 3.29 Å), 1 Mg at 3.31 Å and 6 Y (3 at 3.50 and 3 at 3.65 Å)", "Y2": "1 Zn at 3.01 Å, 4 Ag (3 at 3.07 and 1 at 3.14 Å), 3 Mg at 3.22 Å and 3 Y at 3.65 Å", "Mg": "8 Y (6 at 3.22 and 2 at 3.31 Å) and 6 Ag at 3.55 Å", "Ag": "8 Y at 3.07 to 3.29 Å and 3 Mg at 3.55 Å", "Zn": "8 Y (2 at 3.01 and 6 at 3.12 Å) [cube]"}, "shortest_distances_of_other_pairs_Å": {"Ag–Zn": 3.77}, "lowest_mixture_of_other_formulas": [{"formula": "Y3Ag2Zn", "space_group": "P4/mmm", "share_of_atoms": 0.75, "formation_energy_eV_per_atom": -0.349, "structure_is_from": "Alexandria"}, {"formula": "YMg", "space_group": "Pm-3m", "share_of_atoms": 0.25, "formation_energy_eV_per_atom": -0.112, "structure_is_from": "the Materials Project"}], "energy_above_that_mixture_meV_per_atom": 25}, "notes_on_the_results": {"notes": ["No lower state came from starting with parallel or opposed spins."]}, "run_times": {"relaxation_and_ground_state": ["The learned potential PET-MAD, first guess at the structure, which DFT may not use (8 atoms): 9 s on 4 vCPUs (Intel Xeon).", "r²SCAN single point, 12 runs (8 atoms): from 8 s (196 k-points, light settings) to 19 s (196 k-points, spin-polarised, light settings) on 4 vCPUs (AMD EPYC), summing to 2.9 min.", "r²SCAN single point, 4 runs (16 atoms, 98 k-points, spin-polarised, light settings): 8 to 10 s each on 16 vCPUs (AMD EPYC), summing to 38 s.", "r²SCAN relaxation (8 atoms, 196 k-points, 4 steps): 18 s on 4 vCPUs (AMD EPYC).", "r²SCAN single point with band energies (8 atoms, 256 k-points, bands at 150 k-points): 7 s on 16 vCPUs (AMD EPYC).", "Together these used 26 vCPU-minutes."]}}